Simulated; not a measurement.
{"formula": "Mg3Cu2Zn7", "space_group": "R-3m", "property": "Bader charges", "method": {"name": "r²SCAN, with Bader's analysis of the density", "program": "our DFT code", "known_error": "In our tests on over 100 crystals, our DFT code's and VASP's mean charges of an element differed by 0.01 e in the median, and by about 0.3 e at most, in perchlorates, where our DFT code's match a calculation with all the electrons."}, "notes": ["Sites are numbered by element in the order of the structure's list, and are given only where an element's atoms differ by 0.05 e or more.", "A Bader charge is not an oxidation state: in a salt it's usually smaller, and in an alloy it also counts how the atoms share the space.", "Our own script averages the atoms' charges, and gives any maximum of the density on a bond between two like atoms of a non-metal or metalloid to those atoms.", "Electrons between the atoms, as in an electride, count as an atom's unless the density has a maximum there."], "structure": {"cell": {"a": 5.062, "c": 24.885}, "sites": [["Mg", "3a", 0, 0, 0], ["Mg", "6c", 0, 0, 0.1449], ["Cu", "6c", 0, 0, 0.3332], ["Zn", "3b", 0, 0, 0.5], ["Zn", "18h", 0.1657, 0.8343, 0.2518]], "relaxed_in": "r²SCAN", "starting_structure": "a calculated one from the Alexandria database"}, "values": {"mean_charges_e": {"Mg": 1.56, "Cu": -0.52, "Zn": -0.52}, "charges_of_unlike_sites_e": {"Mg1": 1.61, "Mg2": 1.54, "Zn1": -0.93, "Zn2": -0.45}, "mean_basin_volumes_Å3": {"Mg": 6.7, "Cu": 16.6, "Zn": 18.7}}, "ground_state": {"method": "r²SCAN", "program": "our DFT code", "energy_above_hull_meV_per_atom": 33, "magnetic_order": "none"}, "run_times": {"this_property": ["Our DFT code, r²SCAN single point with Bader charges (12 atoms, 500 k-points): 34 s on 4 vCPUs (AMD EPYC)."]}}